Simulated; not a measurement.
{"material": "amorphous La₀.₅Mg₀.₅O₀.₉₁N₀.₂₃ on GaN", "family": "amorphous insulators on GaN and silicon carbide", "design": {"channel": "GaN", "host": "La", "guest": "Mg", "share": 0.5, "nitrogen": 0.2}, "what": "one periodic stack of amorphous La₀.₅Mg₀.₅O₀.₉₁N₀.₂₃ and GaN(0001), with two interfaces", "formula": "Ga120La26Mg26H18N134O53", "method": "Quenched from the melt with the learned potential PET-MAD, and partly relaxed in r²SCAN with the channel's inner planes held. The barriers use this stack's line-up, HSE06 edges for the channel, and dielectric-dependent PBE0 edges for the vibrating glass. The channel is two mirrored halves, whose backs are capped with hydrogen and face each other across a gap.", "check_against_measurements": {"summary": "Barriers for holes were compared with 18 photoemission values from three groups, mostly of simple oxides on GaN. A change of insulator within one group's values was 0.63 eV off, against 1.03 eV for predicting no change, but among the metal oxides alone it was hardly better than predicting no change. Barriers for electrons failed the same check (1.6 eV off, no better than no change), and oxynitrides, the interface's own dipole and the other properties are unchecked.", "properties": {"barrier for holes": {"bar": "missed, with an error in a change of 0.63 eV, where 0.5 was allowed and predicting no change gives 1.03", "least_change_taken_as_resolved": "0.65 eV"}}, "failed": {"barrier for electrons": "an error in a change of 1.63 eV, against a bar of 0.50 and 1.60 for predicting no change"}}, "known_limit": "Against 12 measured cases on GaN and SiC, ten of this method's conduction edges were within about 0.8 eV, as often high as low. MgO's was about 3 eV too low, and that of an oxide of Al and Ti 1.5 eV too high. So a change in the barrier for electrons between insulators was no better than predicting none.", "caveats": ["By our own rule, a cell is partly crystallised if its cations' strongest Bragg peak is over half a perfect crystal's. Glassy ones have 0.15 to 0.4 of it, and some lie between.", "The hybrid's gaps of these glasses can miss those of real films by about 2 eV either way. Silica's is 9.9 eV against a measured 8.9 (Afanas'ev and Stesmans, 2000), and MgO's barriers on GaN are 2.3 eV for holes and 0.1 for electrons, against a measured 1.2 and 2.8 (Supardan and colleagues, 2019)."], "why_null": "On GaN, this method put the conduction edge about 3 eV too low for MgO, and 1.5 eV too high for an oxide of Al and Ti, so it gives no barrier for electrons for insulators like those.", "against_photoemission": "This very pair wasn't compared. In the check's La₂O₃ on GaN, the barrier for holes is 0.97 eV below one group's measured value. In the check's MgO on GaN, the insulator's conduction edge over the channel's valence edge is 2.91 eV below one group's measured value, and the barrier for holes is 1.12 eV above one group's measured value. Nitrogen moves the valence edge, and this design may miss by another amount.", "quench_ps": 13.8, "partly_crystallised": false, "strongest_bragg_peak_of_the_cations": 0.225, "barriers_ev": {"electrons": null, "holes": -0.368}, "r2scan_gap_at_one_k_point_ev": 1.372, "largest_force_left_ev_angstrom": 0.269, "structure_from_learned_potential": {"lattice_angstrom": [[9.567, 5.524, 0.0], [-9.567, 5.524, 0.0], [0.0, 0.0, 48.75]], "sites_fractional": [["Ga", 0.0029, 0.4998, 0.5778], ["Ga", 0.1711, 0.8377, 0.5779], ["Ga", 0.9951, 0.0096, 0.5774], ["Ga", 0.1828, 0.332, 0.577], ["Ga", 0.3352, 0.676, 0.5797], ["Ga", 0.3336, 0.184, 0.5763], ["Ga", 0.4769, 0.4805, 0.5748], ["Ga", 0.665, 0.8272, 0.5785], ["Ga", 0.5308, 0.0138, 0.575], ["Ga", 0.6665, 0.3386, 0.5723], ["Ga", 0.83, 0.6631, 0.5667], ["Ga", 0.8157, 0.1551, 0.5765], ["N", 0.166, 0.6698, 0.5637], ["N", 0.3438, 0.0098, 0.5672], ["N", 0.1613, 0.1604, 0.5609], ["N", 0.3292, 0.5093, 0.562], ["N", 0.5042, 0.8343, 0.5628], ["N", 0.5006, 0.3338, 0.5595], ["N", 0.6563, 0.6555, 0.5638], ["N", 0.8252, 0.9942, 0.5623], ["N", 0.6738, 0.1807, 0.5584], ["N", 0.8401, 0.5017, 0.5611], ["N", 0.9988, 0.8365, 0.5644], ["N", 0.0009, 0.3264, 0.5668], ["Ga", 0.1672, 0.6668, 0.5235], ["Ga", 0.3359, 0.0024, 0.5238], ["Ga", 0.166, 0.1662, 0.5218], ["Ga", 0.3319, 0.5018, 0.5224], ["Ga", 0.4999, 0.8323, 0.523], ["Ga", 0.4998, 0.3331, 0.5208], ["Ga", 0.6622, 0.6657, 0.522], ["Ga", 0.8321, 0.9992, 0.5227], ["Ga", 0.6674, 0.1676, 0.5203], ["Ga", 0.8347, 0.4978, 0.5209], ["Ga", 0.0032, 0.8371, 0.5223], ["Ga", 0.0001, 0.3316, 0.5241], ["N", 0.0, 0.5, 0.5091], ["N", 0.1667, 0.8333, 0.5091], ["N", 0.0, 0.0, 0.5091], ["N", 0.1667, 0.3333, 0.5091], ["N", 0.3333, 0.6667, 0.5091], ["N", 0.3333, 0.1667, 0.5091], ["N", 0.5, 0.5, 0.5091], ["N", 0.6667, 0.8333, 0.5091], ["N", 0.5, 0.0, 0.5091], ["N", 0.6667, 0.3333, 0.5091], ["N", 0.8333, 0.6667, 0.5091], ["N", 0.8333, 0.1667, 0.5091], ["Ga", 0.0, 0.5, 0.469], ["Ga", 0.1667, 0.8333, 0.469], ["Ga", 0.0, 0.0, 0.469], ["Ga", 0.1667, 0.3333, 0.469], ["Ga", 0.3333, 0.6667, 0.469], ["Ga", 0.3333, 0.1667, 0.469], ["Ga", 0.5, 0.5, 0.469], ["Ga", 0.6667, 0.8333, 0.469], ["Ga", 0.5, 0.0, 0.469], ["Ga", 0.6667, 0.3333, 0.469], ["Ga", 0.8333, 0.6667, 0.469], ["Ga", 0.8333, 0.1667, 0.469], ["N", 0.1667, 0.6667, 0.4559], ["N", 0.3333, 1.0, 0.4559], ["N", 0.1667, 0.1667, 0.4559], ["N", 0.3333, 0.5, 0.4559], ["N", 0.5, 0.8333, 0.4559], ["N", 0.5, 0.3333, 0.4559], ["N", 0.6667, 0.6667, 0.4559], ["N", 0.8333, 1.0, 0.4559], ["N", 0.6667, 0.1667, 0.4559], ["N", 0.8333, 0.5, 0.4559], ["N", 0.0, 0.8333, 0.4559], ["N", 1.0, 0.3333, 0.4559], ["Ga", 0.1667, 0.6667, 0.4157], ["Ga", 0.3333, 1.0, 0.4157], ["Ga", 0.1667, 0.1667, 0.4157], ["Ga", 0.3333, 0.5, 0.4157], ["Ga", 0.5, 0.8333, 0.4157], ["Ga", 0.5, 0.3333, 0.4157], ["Ga", 0.6667, 0.6667, 0.4157], ["Ga", 0.8333, 1.0, 0.4157], ["Ga", 0.6667, 0.1667, 0.4157], ["Ga", 0.8333, 0.5, 0.4157], ["Ga", 0.0, 0.8333, 0.4157], ["Ga", 1.0, 0.3333, 0.4157], ["N", 0.0, 0.5, 0.4026], ["N", 0.1667, 0.8333, 0.4026], ["N", 0.0, 0.0, 0.4026], ["N", 0.1667, 0.3333, 0.4026], ["N", 0.3333, 0.6667, 0.4026], ["N", 0.3333, 0.1667, 0.4026], ["N", 0.5, 0.5, 0.4026], ["N", 0.6667, 0.8333, 0.4026], ["N", 0.5, 0.0, 0.4026], ["N", 0.6667, 0.3333, 0.4026], ["N", 0.8333, 0.6667, 0.4026], ["N", 0.8333, 0.1667, 0.4026], ["Ga", 0.0, 0.5, 0.3624], ["Ga", 0.1667, 0.8333, 0.3624], ["Ga", 0.0, 0.0, 0.3624], ["Ga", 0.1667, 0.3333, 0.3624], ["Ga", 0.3333, 0.6667, 0.3624], ["Ga", 0.3333, 0.1667, 0.3624], ["Ga", 0.5, 0.5, 0.3624], ["Ga", 0.6667, 0.8333, 0.3624], ["Ga", 0.5, 0.0, 0.3624], ["Ga", 0.6667, 0.3333, 0.3624], ["Ga", 0.8333, 0.6667, 0.3624], ["Ga", 0.8333, 0.1667, 0.3624], ["N", 0.1667, 0.6667, 0.3493], ["N", 0.3333, 1.0, 0.3493], ["N", 0.1667, 0.1667, 0.3493], ["N", 0.3333, 0.5, 0.3493], ["N", 0.5, 0.8333, 0.3493], ["N", 0.5, 0.3333, 0.3493], ["N", 0.6667, 0.6667, 0.3493], ["N", 0.8333, 1.0, 0.3493], ["N", 0.6667, 0.1667, 0.3493], ["N", 0.8333, 0.5, 0.3493], ["N", 0.0, 0.8333, 0.3493], ["N", 1.0, 0.3333, 0.3493], ["H", 0.3333, 1.0, 0.3284], ["H", 0.1667, 0.1667, 0.3284], ["H", 0.3333, 0.5, 0.3284], ["H", 0.5, 0.8333, 0.3284], ["H", 0.6667, 0.6667, 0.3284], ["H", 0.6667, 0.1667, 0.3284], ["H", 0.8333, 0.5, 0.3284], ["H", 0.0, 0.8333, 0.3284], ["H", 1.0, 0.3333, 0.3284], ["Ga", 0.0053, 0.5053, 0.0002], ["Ga", 0.1624, 0.8393, 0.9986], ["Ga", 0.0155, 0.0154, 0.0009], ["Ga", 0.1583, 0.3057, 0.0013], ["Ga", 0.3309, 0.6622, 0.9988], ["Ga", 0.3449, 0.1678, 0.0018], ["Ga", 0.497, 0.4976, 0.999], ["Ga", 0.6731, 0.8315, 0.0008], ["Ga", 0.4991, 0.9948, 0.0082], ["Ga", 0.6714, 0.3369, 0.9978], ["Ga", 0.8323, 0.665, 0.9978], ["Ga", 0.832, 0.1642, 0.9993], ["N", 0.17, 0.6728, 0.0126], ["N", 0.3341, 0.9965, 0.0145], ["N", 0.1824, 0.1634, 0.0174], ["N", 0.3241, 0.4902, 0.0116], ["N", 0.5017, 0.8279, 0.0131], ["N", 0.5096, 0.3384, 0.0132], ["N", 0.6646, 0.6619, 0.013], ["N", 0.8369, 0.0024, 0.0133], ["N", 0.6665, 0.167, 0.0124], ["N", 0.8362, 0.4991, 0.0126], ["N", 0.9945, 0.8355, 0.0128], ["N", 0.9999, 0.3317, 0.012], ["Ga", 0.1673, 0.6681, 0.0528], ["Ga", 0.3308, 0.9994, 0.0545], ["Ga", 0.1681, 0.1662, 0.0556], ["Ga", 0.3323, 0.4984, 0.0525], ["Ga", 0.5002, 0.8302, 0.0541], ["Ga", 0.5017, 0.3347, 0.0531], ["Ga", 0.6669, 0.6653, 0.0529], ["Ga", 0.8342, 0.0003, 0.0533], ["Ga", 0.6689, 0.1695, 0.0538], ["Ga", 0.8335, 0.5004, 0.0527], ["Ga", 0.9986, 0.8333, 0.0527], ["Ga", 0.0004, 0.3338, 0.0529], ["N", 0.0, 0.5, 0.0664], ["N", 0.1667, 0.8333, 0.0664], ["N", 0.0, 0.0, 0.0664], ["N", 0.1667, 0.3333, 0.0664], ["N", 0.3333, 0.6667, 0.0664], ["N", 0.3333, 0.1667, 0.0664], ["N", 0.5, 0.5, 0.0664], ["N", 0.6667, 0.8333, 0.0664], ["N", 0.5, 0.0, 0.0664], ["N", 0.6667, 0.3333, 0.0664], ["N", 0.8333, 0.6667, 0.0664], ["N", 0.8333, 0.1667, 0.0664], ["Ga", 0.0, 0.5, 0.1065], ["Ga", 0.1667, 0.8333, 0.1065], ["Ga", 0.0, 0.0, 0.1065], ["Ga", 0.1667, 0.3333, 0.1065], ["Ga", 0.3333, 0.6667, 0.1065], ["Ga", 0.3333, 0.1667, 0.1065], ["Ga", 0.5, 0.5, 0.1065], ["Ga", 0.6667, 0.8333, 0.1065], ["Ga", 0.5, 0.0, 0.1065], ["Ga", 0.6667, 0.3333, 0.1065], ["Ga", 0.8333, 0.6667, 0.1065], ["Ga", 0.8333, 0.1667, 0.1065], ["N", 0.1667, 0.6667, 0.1197], ["N", 0.3333, 1.0, 0.1197], ["N", 0.1667, 0.1667, 0.1197], ["N", 0.3333, 0.5, 0.1197], ["N", 0.5, 0.8333, 0.1197], ["N", 0.5, 0.3333, 0.1197], ["N", 0.6667, 0.6667, 0.1197], ["N", 0.8333, 1.0, 0.1197], ["N", 0.6667, 0.1667, 0.1197], ["N", 0.8333, 0.5, 0.1197], ["N", 0.0, 0.8333, 0.1197], ["N", 1.0, 0.3333, 0.1197], ["Ga", 0.1667, 0.6667, 0.1598], ["Ga", 0.3333, 1.0, 0.1598], ["Ga", 0.1667, 0.1667, 0.1598], ["Ga", 0.3333, 0.5, 0.1598], ["Ga", 0.5, 0.8333, 0.1598], ["Ga", 0.5, 0.3333, 0.1598], ["Ga", 0.6667, 0.6667, 0.1598], ["Ga", 0.8333, 1.0, 0.1598], ["Ga", 0.6667, 0.1667, 0.1598], ["Ga", 0.8333, 0.5, 0.1598], ["Ga", 0.0, 0.8333, 0.1598], ["Ga", 1.0, 0.3333, 0.1598], ["N", 0.0, 0.5, 0.173], ["N", 0.1667, 0.8333, 0.173], ["N", 0.0, 0.0, 0.173], ["N", 0.1667, 0.3333, 0.173], ["N", 0.3333, 0.6667, 0.173], ["N", 0.3333, 0.1667, 0.173], ["N", 0.5, 0.5, 0.173], ["N", 0.6667, 0.8333, 0.173], ["N", 0.5, 0.0, 0.173], ["N", 0.6667, 0.3333, 0.173], ["N", 0.8333, 0.6667, 0.173], ["N", 0.8333, 0.1667, 0.173], ["Ga", 0.0, 0.5, 0.2131], ["Ga", 0.1667, 0.8333, 0.2131], ["Ga", 0.0, 0.0, 0.2131], ["Ga", 0.1667, 0.3333, 0.2131], ["Ga", 0.3333, 0.6667, 0.2131], ["Ga", 0.3333, 0.1667, 0.2131], ["Ga", 0.5, 0.5, 0.2131], ["Ga", 0.6667, 0.8333, 0.2131], ["Ga", 0.5, 0.0, 0.2131], ["Ga", 0.6667, 0.3333, 0.2131], ["Ga", 0.8333, 0.6667, 0.2131], ["Ga", 0.8333, 0.1667, 0.2131], ["N", 0.1667, 0.6667, 0.2262], ["N", 0.3333, 1.0, 0.2262], ["N", 0.1667, 0.1667, 0.2262], ["N", 0.3333, 0.5, 0.2262], ["N", 0.5, 0.8333, 0.2262], ["N", 0.5, 0.3333, 0.2262], ["N", 0.6667, 0.6667, 0.2262], ["N", 0.8333, 1.0, 0.2262], ["N", 0.6667, 0.1667, 0.2262], ["N", 0.8333, 0.5, 0.2262], ["N", 0.0, 0.8333, 0.2262], ["N", 1.0, 0.3333, 0.2262], ["H", 0.3333, 1.0, 0.2472], ["H", 0.1667, 0.1667, 0.2472], ["H", 0.3333, 0.5, 0.2472], ["H", 0.5, 0.8333, 0.2472], ["H", 0.6667, 0.6667, 0.2472], ["H", 0.6667, 0.1667, 0.2472], ["H", 0.8333, 0.5, 0.2472], ["H", 0.0, 0.8333, 0.2472], ["H", 1.0, 0.3333, 0.2472], ["O", 0.1589, 0.3371, 0.9043], ["La", 0.524, 0.3929, 0.639], ["O", 0.1583, 0.8334, 0.6164], ["La", 0.4388, 0.8519, 0.8751], ["N", 0.3171, 0.7987, 0.7357], ["O", 0.3445, 0.249, 0.6683], ["Mg", 0.4479, 0.8044, 0.7709], ["O", 0.8627, 0.6232, 0.7203], ["O", 0.4277, 0.1361, 0.773], ["O", 0.7096, 0.6779, 0.9039], ["N", 0.3473, 0.7125, 0.6176], ["O", 0.6174, 0.9381, 0.9093], ["O", 0.5614, 0.1723, 0.6598], ["O", 0.677, 0.3347, 0.9585], ["La", 0.0591, 0.3375, 0.9436], ["O", 0.022, 0.516, 0.9619], ["O", 0.6123, 0.4966, 0.8513], ["La", 0.1189, 0.1735, 0.6507], ["N", 0.667, 0.0713, 0.6079], ["La", 0.2693, 0.6055, 0.8225], ["O", 0.8758, 0.1419, 0.741], ["Mg", 0.8841, 0.4771, 0.8117], ["O", 0.9709, 0.6622, 0.9101], ["O", 0.6194, 0.9905, 0.7712], ["O", 0.3871, 0.6399, 0.891], ["Mg", 0.9724, 0.8917, 0.7831], ["La", 0.795, 0.9085, 0.8829], ["O", 0.1247, 0.6974, 0.673], ["N", 0.9146, 0.0611, 0.7986], ["Mg", 0.6143, 0.3098, 0.7795], ["O", 0.1886, 0.3865, 0.6866], ["O", 0.9394, 0.8069, 0.8611], ["La", 0.0335, 0.279, 0.7755], ["Mg", 0.4693, 0.2048, 0.6928], ["O", 0.7689, 0.355, 0.7542], ["O", 0.6972, 0.8401, 0.9635], ["Mg", 0.2534, 0.1106, 0.7546], ["Mg", 0.7996, 0.6043, 0.8753], ["O", 0.8578, 0.47, 0.8551], ["La", 0.1182, 0.7003, 0.7677], ["O", 0.8728, 0.338, 0.9158], ["Mg", 0.1514, 0.6581, 0.632], ["O", 0.3182, 0.0827, 0.718], ["O", 0.6163, 0.4881, 0.779], ["Mg", 0.7832, 0.9662, 0.7639], ["O", 0.3427, 0.6772, 0.9611], ["Mg", 0.859, 0.4972, 0.9417], ["La", 0.1923, 0.7333, 0.9372], ["La", 0.9971, 0.366, 0.8724], ["O", 0.6644, 0.3656, 0.6092], ["N", 0.9826, 0.0274, 0.6155], ["La", 0.9383, 0.8063, 0.6312], ["O", 0.2232, 0.2659, 0.7628], ["O", 0.0285, 0.9428, 0.6701], ["O", 0.792, 0.6186, 0.6613], ["O", 0.8224, 0.6343, 0.9612], ["O", 0.3129, 0.816, 0.7971], ["O", 0.1322, 0.9667, 0.8115], ["La", 0.4289, 0.953, 0.6339], ["Mg", 0.3887, 0.121, 0.8826], ["Mg", 0.3788, 0.4192, 0.6899], ["N", 0.509, 0.8638, 0.6682], ["Mg", 0.6533, 0.3334, 0.8482], ["La", 0.4275, 0.479, 0.758], ["N", 0.0655, 0.1558, 0.9695], ["Mg", 0.9254, 0.5878, 0.6825], ["Mg", 0.7995, 0.6209, 0.7604], ["O", 0.5026, 0.5682, 0.662], ["N", 0.1553, 0.8767, 0.9615], ["Mg", 0.7292, 0.3948, 0.7173], ["O", 0.3041, 0.1765, 0.8545], ["N", 0.3351, 0.3306, 0.6037], ["La", 0.126, 0.8838, 0.7055], ["La", 0.3313, 0.6873, 0.6954], ["N", 0.4527, 0.6369, 0.792], ["Mg", 0.0361, 0.7777, 0.8293], ["La", 0.6797, 0.6608, 0.6963], ["La", 0.7253, 0.0729, 0.8231], ["O", 0.4817, 0.4897, 0.9612], ["N", 0.0713, 0.4949, 0.7966], ["La", 0.6605, 0.6629, 0.8131], ["O", 0.2019, 0.7844, 0.8507], ["N", 0.9178, 0.6749, 0.7965], ["La", 0.529, 0.6807, 0.9339], ["O", 0.8482, 0.3931, 0.6865], ["O", 0.4575, 0.5885, 0.7168], ["Mg", 0.8634, 0.0084, 0.9529], ["O", 0.1987, 0.38, 0.8447], ["O", 0.6992, 0.2838, 0.8126], ["N", 0.8575, 0.1424, 0.6637], ["O", 0.0977, 0.9137, 0.7523], ["La", 0.6658, 0.1577, 0.9271], ["O", 0.94, 0.952, 0.9228], ["O", 0.7763, 0.7886, 0.7644], ["Mg", 0.7835, 0.9998, 0.6302], ["La", 0.192, 0.0702, 0.936], ["Mg", 0.4304, 0.0149, 0.7385], ["La", 0.3752, 0.4103, 0.8773], ["Mg", 0.0973, 0.8052, 0.8819], ["O", 0.9886, 0.5004, 0.6158], ["La", 0.7935, 0.3005, 0.6378], ["O", 0.685, 0.7997, 0.6164], ["O", 0.5999, 0.1403, 0.7159], ["Mg", 0.8741, 0.7524, 0.93], ["Mg", 0.5078, 0.7167, 0.6386], ["Mg", 0.7125, 0.1602, 0.7478], ["Mg", 0.6398, 0.0609, 0.6824], ["La", 0.3555, 0.0258, 0.8168], ["O", 0.275, 0.9359, 0.9023], ["O", 0.5637, 0.4105, 0.7051], ["N", 0.8922, 0.1358, 0.8589], ["O", 0.5371, 0.1165, 0.8611], ["La", 0.9654, 0.2829, 0.7006], ["O", 0.615, 0.8546, 0.8464], ["O", 0.8094, 0.151, 0.9604], ["La", 0.0859, 0.1271, 0.8371], ["O", 0.4408, 0.2698, 0.9094], ["O", 0.3747, 0.1765, 0.9651], ["Mg", 0.5085, 0.344, 0.9464]]}, "structure_after_r2scan": {"lattice_angstrom": [[9.567, 5.524, 0.0], [-9.567, 5.524, 0.0], [0.0, 0.0, 48.75]], "sites_fractional": [["Ga", 0.0017, 0.499, 0.5772], ["Ga", 0.1684, 0.837, 0.5772], ["Ga", 0.993, 0.01, 0.5771], ["Ga", 0.1821, 0.3318, 0.5769], ["Ga", 0.3333, 0.6764, 0.5796], ["Ga", 0.3333, 0.1845, 0.5764], ["Ga", 0.4764, 0.4801, 0.5752], ["Ga", 0.6626, 0.8274, 0.5784], ["Ga", 0.5301, 0.0154, 0.5749], ["Ga", 0.6653, 0.3403, 0.5724], ["Ga", 0.8296, 0.6636, 0.5674], ["Ga", 0.8145, 0.1556, 0.5762], ["N", 0.1642, 0.6695, 0.5632], ["N", 0.343, 0.0098, 0.5669], ["N", 0.1614, 0.1611, 0.5608], ["N", 0.3288, 0.5089, 0.5621], ["N", 0.5028, 0.8353, 0.5627], ["N", 0.4993, 0.3339, 0.5594], ["N", 0.6559, 0.6561, 0.5639], ["N", 0.8228, 0.9942, 0.562], ["N", 0.6733, 0.1831, 0.5583], ["N", 0.8393, 0.5024, 0.561], ["N", 0.9976, 0.8375, 0.5639], ["N", 0.0002, 0.3261, 0.5663], ["Ga", 0.1671, 0.6667, 0.5234], ["Ga", 0.336, 0.0027, 0.5241], ["Ga", 0.166, 0.1663, 0.5219], ["Ga", 0.3319, 0.5018, 0.5226], ["Ga", 0.4998, 0.8325, 0.5231], ["Ga", 0.4996, 0.3331, 0.5209], ["Ga", 0.6622, 0.6656, 0.5223], ["Ga", 0.8316, 0.9991, 0.5227], ["Ga", 0.6674, 0.168, 0.5203], ["Ga", 0.8347, 0.4982, 0.5211], ["Ga", 0.0025, 0.8368, 0.5224], ["Ga", 0.0001, 0.3314, 0.5241], ["N", 0.0, 0.5, 0.5091], ["N", 0.1667, 0.8333, 0.5091], ["N", 0.0, 0.0, 0.5091], ["N", 0.1667, 0.3333, 0.5091], ["N", 0.3333, 0.6667, 0.5091], ["N", 0.3333, 0.1667, 0.5091], ["N", 0.5, 0.5, 0.5091], ["N", 0.6667, 0.8333, 0.5091], ["N", 0.5, 0.0, 0.5091], ["N", 0.6667, 0.3333, 0.5091], ["N", 0.8333, 0.6667, 0.5091], ["N", 0.8333, 0.1667, 0.5091], ["Ga", 0.0, 0.5, 0.469], ["Ga", 0.1667, 0.8333, 0.469], ["Ga", 0.0, 0.0, 0.469], ["Ga", 0.1667, 0.3333, 0.469], ["Ga", 0.3333, 0.6667, 0.469], ["Ga", 0.3333, 0.1667, 0.469], ["Ga", 0.5, 0.5, 0.469], ["Ga", 0.6667, 0.8333, 0.469], ["Ga", 0.5, 0.0, 0.469], ["Ga", 0.6667, 0.3333, 0.469], ["Ga", 0.8333, 0.6667, 0.469], ["Ga", 0.8333, 0.1667, 0.469], ["N", 0.1667, 0.6667, 0.4559], ["N", 0.3333, 1.0, 0.4559], ["N", 0.1667, 0.1667, 0.4559], ["N", 0.3333, 0.5, 0.4559], ["N", 0.5, 0.8333, 0.4559], ["N", 0.5, 0.3333, 0.4559], ["N", 0.6667, 0.6667, 0.4559], ["N", 0.8333, 1.0, 0.4559], ["N", 0.6667, 0.1667, 0.4559], ["N", 0.8333, 0.5, 0.4559], ["N", 0.0, 0.8333, 0.4559], ["N", 1.0, 0.3333, 0.4559], ["Ga", 0.1667, 0.6667, 0.4157], ["Ga", 0.3333, 1.0, 0.4157], ["Ga", 0.1667, 0.1667, 0.4157], ["Ga", 0.3333, 0.5, 0.4157], ["Ga", 0.5, 0.8333, 0.4157], ["Ga", 0.5, 0.3333, 0.4157], ["Ga", 0.6667, 0.6667, 0.4157], ["Ga", 0.8333, 1.0, 0.4157], ["Ga", 0.6667, 0.1667, 0.4157], ["Ga", 0.8333, 0.5, 0.4157], ["Ga", 0.0, 0.8333, 0.4157], ["Ga", 1.0, 0.3333, 0.4157], ["N", 0.0, 0.5, 0.4026], ["N", 0.1667, 0.8333, 0.4026], ["N", 0.0, 0.0, 0.4026], ["N", 0.1667, 0.3333, 0.4026], ["N", 0.3333, 0.6667, 0.4026], ["N", 0.3333, 0.1667, 0.4026], ["N", 0.5, 0.5, 0.4026], ["N", 0.6667, 0.8333, 0.4026], ["N", 0.5, 0.0, 0.4026], ["N", 0.6667, 0.3333, 0.4026], ["N", 0.8333, 0.6667, 0.4026], ["N", 0.8333, 0.1667, 0.4026], ["Ga", 0.0, 0.5, 0.3624], ["Ga", 0.1667, 0.8333, 0.3624], ["Ga", 0.0, 0.0, 0.3624], ["Ga", 0.1667, 0.3333, 0.3624], ["Ga", 0.3333, 0.6667, 0.3624], ["Ga", 0.3333, 0.1667, 0.3624], ["Ga", 0.5, 0.5, 0.3624], ["Ga", 0.6667, 0.8333, 0.3624], ["Ga", 0.5, 0.0, 0.3624], ["Ga", 0.6667, 0.3333, 0.3624], ["Ga", 0.8333, 0.6667, 0.3624], ["Ga", 0.8333, 0.1667, 0.3624], ["N", 0.1667, 0.6667, 0.3493], ["N", 0.3333, 1.0, 0.3493], ["N", 0.1667, 0.1667, 0.3493], ["N", 0.3333, 0.5, 0.3493], ["N", 0.5, 0.8333, 0.3493], ["N", 0.5, 0.3333, 0.3493], ["N", 0.6667, 0.6667, 0.3493], ["N", 0.8333, 1.0, 0.3493], ["N", 0.6667, 0.1667, 0.3493], ["N", 0.8333, 0.5, 0.3493], ["N", 0.0, 0.8333, 0.3493], ["N", 1.0, 0.3333, 0.3493], ["H", 0.3333, 1.0, 0.3284], ["H", 0.1667, 0.1667, 0.3284], ["H", 0.3333, 0.5, 0.3284], ["H", 0.5, 0.8333, 0.3284], ["H", 0.6667, 0.6667, 0.3284], ["H", 0.6667, 0.1667, 0.3284], ["H", 0.8333, 0.5, 0.3284], ["H", 0.0, 0.8333, 0.3284], ["H", 1.0, 0.3333, 0.3284], ["Ga", 0.005, 0.5043, 0.0], ["Ga", 0.165, 0.8381, 0.9976], ["Ga", 0.0148, 0.0154, 0.0007], ["Ga", 0.1585, 0.3051, 0.0008], ["Ga", 0.3305, 0.6623, 0.9995], ["Ga", 0.3441, 0.1677, 0.0019], ["Ga", 0.4972, 0.4983, 0.9983], ["Ga", 0.6722, 0.8314, 0.001], ["Ga", 0.4987, 0.9953, 0.0077], ["Ga", 0.6706, 0.3377, 0.9978], ["Ga", 0.8329, 0.6655, 0.9976], ["Ga", 0.8317, 0.1631, 0.9995], ["N", 0.1689, 0.6712, 0.0129], ["N", 0.3343, 0.9969, 0.0146], ["N", 0.1815, 0.1631, 0.0174], ["N", 0.3247, 0.4898, 0.0117], ["N", 0.502, 0.8289, 0.0135], ["N", 0.509, 0.3391, 0.0132], ["N", 0.665, 0.662, 0.0129], ["N", 0.8367, 0.0018, 0.0136], ["N", 0.6667, 0.1675, 0.0123], ["N", 0.8363, 0.4994, 0.0125], ["N", 0.9968, 0.8361, 0.0121], ["N", 0.0002, 0.3308, 0.0119], ["Ga", 0.1669, 0.6679, 0.0527], ["Ga", 0.3307, 0.9993, 0.0542], ["Ga", 0.168, 0.1663, 0.0554], ["Ga", 0.3323, 0.4979, 0.0523], ["Ga", 0.5002, 0.8306, 0.054], ["Ga", 0.5017, 0.335, 0.0529], ["Ga", 0.6668, 0.665, 0.0526], ["Ga", 0.8341, 0.0002, 0.0533], ["Ga", 0.6687, 0.1695, 0.0535], ["Ga", 0.8335, 0.5004, 0.0525], ["Ga", 0.9989, 0.8334, 0.0522], ["Ga", 0.0005, 0.3338, 0.0527], ["N", 0.0, 0.5, 0.0664], ["N", 0.1667, 0.8333, 0.0664], ["N", 0.0, 0.0, 0.0664], ["N", 0.1667, 0.3333, 0.0664], ["N", 0.3333, 0.6667, 0.0664], ["N", 0.3333, 0.1667, 0.0664], ["N", 0.5, 0.5, 0.0664], ["N", 0.6667, 0.8333, 0.0664], ["N", 0.5, 0.0, 0.0664], ["N", 0.6667, 0.3333, 0.0664], ["N", 0.8333, 0.6667, 0.0664], ["N", 0.8333, 0.1667, 0.0664], ["Ga", 0.0, 0.5, 0.1065], ["Ga", 0.1667, 0.8333, 0.1065], ["Ga", 0.0, 0.0, 0.1065], ["Ga", 0.1667, 0.3333, 0.1065], ["Ga", 0.3333, 0.6667, 0.1065], ["Ga", 0.3333, 0.1667, 0.1065], ["Ga", 0.5, 0.5, 0.1065], ["Ga", 0.6667, 0.8333, 0.1065], ["Ga", 0.5, 0.0, 0.1065], ["Ga", 0.6667, 0.3333, 0.1065], ["Ga", 0.8333, 0.6667, 0.1065], ["Ga", 0.8333, 0.1667, 0.1065], ["N", 0.1667, 0.6667, 0.1197], ["N", 0.3333, 1.0, 0.1197], ["N", 0.1667, 0.1667, 0.1197], ["N", 0.3333, 0.5, 0.1197], ["N", 0.5, 0.8333, 0.1197], ["N", 0.5, 0.3333, 0.1197], ["N", 0.6667, 0.6667, 0.1197], ["N", 0.8333, 1.0, 0.1197], ["N", 0.6667, 0.1667, 0.1197], ["N", 0.8333, 0.5, 0.1197], ["N", 0.0, 0.8333, 0.1197], ["N", 1.0, 0.3333, 0.1197], ["Ga", 0.1667, 0.6667, 0.1598], ["Ga", 0.3333, 1.0, 0.1598], ["Ga", 0.1667, 0.1667, 0.1598], ["Ga", 0.3333, 0.5, 0.1598], ["Ga", 0.5, 0.8333, 0.1598], ["Ga", 0.5, 0.3333, 0.1598], ["Ga", 0.6667, 0.6667, 0.1598], ["Ga", 0.8333, 1.0, 0.1598], ["Ga", 0.6667, 0.1667, 0.1598], ["Ga", 0.8333, 0.5, 0.1598], ["Ga", 0.0, 0.8333, 0.1598], ["Ga", 1.0, 0.3333, 0.1598], ["N", 0.0, 0.5, 0.173], ["N", 0.1667, 0.8333, 0.173], ["N", 0.0, 0.0, 0.173], ["N", 0.1667, 0.3333, 0.173], ["N", 0.3333, 0.6667, 0.173], ["N", 0.3333, 0.1667, 0.173], ["N", 0.5, 0.5, 0.173], ["N", 0.6667, 0.8333, 0.173], ["N", 0.5, 0.0, 0.173], ["N", 0.6667, 0.3333, 0.173], ["N", 0.8333, 0.6667, 0.173], ["N", 0.8333, 0.1667, 0.173], ["Ga", 0.0, 0.5, 0.2131], ["Ga", 0.1667, 0.8333, 0.2131], ["Ga", 0.0, 0.0, 0.2131], ["Ga", 0.1667, 0.3333, 0.2131], ["Ga", 0.3333, 0.6667, 0.2131], ["Ga", 0.3333, 0.1667, 0.2131], ["Ga", 0.5, 0.5, 0.2131], ["Ga", 0.6667, 0.8333, 0.2131], ["Ga", 0.5, 0.0, 0.2131], ["Ga", 0.6667, 0.3333, 0.2131], ["Ga", 0.8333, 0.6667, 0.2131], ["Ga", 0.8333, 0.1667, 0.2131], ["N", 0.1667, 0.6667, 0.2262], ["N", 0.3333, 1.0, 0.2262], ["N", 0.1667, 0.1667, 0.2262], ["N", 0.3333, 0.5, 0.2262], ["N", 0.5, 0.8333, 0.2262], ["N", 0.5, 0.3333, 0.2262], ["N", 0.6667, 0.6667, 0.2262], ["N", 0.8333, 1.0, 0.2262], ["N", 0.6667, 0.1667, 0.2262], ["N", 0.8333, 0.5, 0.2262], ["N", 0.0, 0.8333, 0.2262], ["N", 1.0, 0.3333, 0.2262], ["H", 0.3333, 1.0, 0.2472], ["H", 0.1667, 0.1667, 0.2472], ["H", 0.3333, 0.5, 0.2472], ["H", 0.5, 0.8333, 0.2472], ["H", 0.6667, 0.6667, 0.2472], ["H", 0.6667, 0.1667, 0.2472], ["H", 0.8333, 0.5, 0.2472], ["H", 0.0, 0.8333, 0.2472], ["H", 1.0, 0.3333, 0.2472], ["O", 0.15, 0.3364, 0.9037], ["La", 0.5316, 0.409, 0.6413], ["O", 0.1513, 0.8317, 0.6153], ["La", 0.4392, 0.8584, 0.875], ["N", 0.2829, 0.7949, 0.7329], ["O", 0.3473, 0.2631, 0.6685], ["Mg", 0.4195, 0.7874, 0.7675], ["O", 0.8707, 0.6141, 0.7231], ["O", 0.4119, 0.13, 0.7734], ["O", 0.693, 0.6694, 0.903], ["N", 0.3403, 0.7119, 0.6171], ["O", 0.6244, 0.9442, 0.9076], ["O", 0.5507, 0.1779, 0.6584], ["O", 0.6731, 0.3353, 0.9587], ["La", 0.0482, 0.3282, 0.9428], ["O", 0.0164, 0.5084, 0.9618], ["O", 0.5929, 0.477, 0.8515], ["La", 0.1329, 0.1928, 0.6475], ["N", 0.6642, 0.0747, 0.6072], ["La", 0.2456, 0.6061, 0.8206], ["O", 0.8493, 0.1182, 0.7358], ["Mg", 0.8651, 0.4709, 0.8112], ["O", 0.9542, 0.6464, 0.909], ["O", 0.5882, 0.9705, 0.7653], ["O", 0.3483, 0.6745, 0.9018], ["Mg", 0.9571, 0.8951, 0.7834], ["La", 0.8049, 0.9124, 0.8803], ["O", 0.1139, 0.7007, 0.6713], ["N", 0.8782, 0.0331, 0.7927], ["Mg", 0.6042, 0.2973, 0.7785], ["O", 0.1698, 0.3827, 0.6804], ["O", 0.9202, 0.787, 0.8613], ["La", 0.9908, 0.267, 0.7716], ["Mg", 0.4583, 0.2084, 0.6936], ["O", 0.7608, 0.3322, 0.7537], ["O", 0.6936, 0.8409, 0.9638], ["Mg", 0.2344, 0.1086, 0.757], ["Mg", 0.7849, 0.5895, 0.8757], ["O", 0.8421, 0.459, 0.8543], ["La", 0.0857, 0.6891, 0.7642], ["O", 0.8619, 0.3267, 0.9149], ["Mg", 0.1439, 0.6566, 0.6313], ["O", 0.3022, 0.0919, 0.7194], ["O", 0.6002, 0.4742, 0.7787], ["Mg", 0.7502, 0.9391, 0.7578], ["O", 0.3431, 0.6788, 0.9624], ["Mg", 0.8549, 0.4944, 0.9414], ["La", 0.1908, 0.7165, 0.9351], ["La", 0.984, 0.3585, 0.8711], ["O", 0.6628, 0.3785, 0.6089], ["N", 0.9772, 0.0341, 0.6147], ["La", 0.9433, 0.8198, 0.6334], ["O", 0.195, 0.2555, 0.7717], ["O", 0.0547, 0.9708, 0.6684], ["O", 0.7964, 0.6408, 0.6641], ["O", 0.8255, 0.6365, 0.961], ["O", 0.2903, 0.8084, 0.7934], ["O", 0.1183, 0.9695, 0.8112], ["La", 0.4163, 0.9549, 0.6335], ["Mg", 0.3694, 0.1125, 0.8813], ["Mg", 0.3594, 0.4243, 0.689], ["N", 0.4906, 0.8666, 0.6677], ["Mg", 0.6387, 0.3169, 0.8473], ["La", 0.4095, 0.4702, 0.7595], ["N", 0.0637, 0.1509, 0.9692], ["Mg", 0.9189, 0.5888, 0.6836], ["Mg", 0.775, 0.6186, 0.7592], ["O", 0.4921, 0.5756, 0.6632], ["N", 0.17, 0.8716, 0.9604], ["Mg", 0.7268, 0.3924, 0.7179], ["O", 0.2799, 0.1786, 0.8558], ["N", 0.3348, 0.3302, 0.604], ["La", 0.1166, 0.8885, 0.7062], ["La", 0.312, 0.6864, 0.6939], ["N", 0.4372, 0.6322, 0.7919], ["Mg", 0.0169, 0.779, 0.8282], ["La", 0.6646, 0.6602, 0.7008], ["La", 0.712, 0.0513, 0.8202], ["O", 0.4828, 0.493, 0.9606], ["N", 0.0482, 0.4849, 0.7945], ["La", 0.6365, 0.6408, 0.8164], ["O", 0.1866, 0.7815, 0.8476], ["N", 0.8855, 0.6777, 0.796], ["La", 0.5252, 0.6884, 0.9337], ["O", 0.8372, 0.3909, 0.6852], ["O", 0.415, 0.5693, 0.7181], ["Mg", 0.8616, 0.0035, 0.9525], ["O", 0.2024, 0.4004, 0.8462], ["O", 0.688, 0.2712, 0.8116], ["N", 0.8349, 0.1367, 0.6631], ["O", 0.0775, 0.9143, 0.7525], ["La", 0.657, 0.1508, 0.9285], ["O", 0.9349, 0.9444, 0.9222], ["O", 0.725, 0.7587, 0.7466], ["Mg", 0.7792, 0.0029, 0.6293], ["La", 0.1898, 0.0569, 0.936], ["Mg", 0.4105, 0.0111, 0.7388], ["La", 0.3594, 0.3948, 0.8784], ["Mg", 0.0837, 0.7894, 0.8808], ["O", 0.9855, 0.4948, 0.6149], ["La", 0.7849, 0.3002, 0.6373], ["O", 0.6779, 0.8016, 0.6163], ["O", 0.5755, 0.1355, 0.7142], ["Mg", 0.86, 0.7417, 0.9282], ["Mg", 0.5016, 0.7232, 0.639], ["Mg", 0.6896, 0.1399, 0.7438], ["Mg", 0.6241, 0.0621, 0.6811], ["La", 0.339, 0.0107, 0.8158], ["O", 0.2602, 0.9275, 0.9002], ["O", 0.5649, 0.4161, 0.7067], ["N", 0.8945, 0.1354, 0.8533], ["O", 0.5127, 0.1065, 0.8587], ["La", 0.9517, 0.2728, 0.698], ["O", 0.6114, 0.8387, 0.8467], ["O", 0.8068, 0.1464, 0.9608], ["La", 0.0998, 0.1624, 0.8278], ["O", 0.4285, 0.259, 0.9093], ["O", 0.3699, 0.1777, 0.9653], ["Mg", 0.5022, 0.3418, 0.9459]]}, "definitions": "The barrier for holes is the channel's valence edge less the insulator's, and that for electrons is the insulator's conduction edge less the channel's. By our own rule, the glass's valence edge passes over one filled level for every 20 anions, which in oxides usually puts it 0.2 to 0.7 eV under the highest, and with nitrogen can put it further. Its conduction edge passes over up to as many empty levels that are spread over fewer than ten atoms.", "run_times": ["r²SCAN and HSE06 on the channel's crystal (4 atoms): 11 s on 16 vCPUs (Intel Xeon).", "melt, quench and vibrations of the glass with PET-MAD, 6 runs (107 atoms): 870 to 926 s each on 4 vCPUs (Intel Xeon).", "r²SCAN relaxation of the glass in the DFT code, 6 runs (107 atoms): 137 to 635 s each on 16 vCPUs (AMD EPYC, Intel Xeon).", "levels of the glass in the DFT code, once with HSE06 and twice with dielectric-dependent PBE0, 6 runs (107 atoms): 282 to 725 s each on 16 vCPUs (AMD EPYC, Intel Xeon).", "melt and quench of the insulator on the channel with PET-MAD, 10 runs (287 atoms): 1,239 to 2,143 s each on 16 vCPUs (AMD EPYC).", "r²SCAN relaxation of the stack in the DFT code, 10 runs (377 atoms): 471 to 1,457 s each on 16 vCPUs (AMD EPYC, Intel Xeon)."]}